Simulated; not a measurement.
{"formula": "CeMg2P2", "space_group": "P-3m1", "property": "Bader charges", "method": {"name": "r²SCAN, with Bader's analysis of the density", "program": "our DFT code", "known_error": "In our tests on over 100 crystals, our DFT code's and VASP's mean charges of an element differed by 0.01 e in the median, and by about 0.3 e at most, in perchlorates, where our DFT code's match a calculation with all the electrons."}, "notes": ["A Bader charge is not an oxidation state: in a salt it's usually smaller, and in an alloy it also counts how the atoms share the space.", "Our own script averages the atoms' charges, and gives any maximum of the density on a bond between two like atoms of a non-metal or metalloid to those atoms.", "Electrons between the atoms, as in an electride, count as an atom's unless the density has a maximum there.", "The remaining notes are on the crystal's structure and ground state.", "r²SCAN leaves the 4f electron of trivalent Ce at the Fermi level, which can make an insulator a metal. A partly filled 4f shell has several states in r²SCAN, and a calculation can end in one that is up to 0.1 eV per atom above the lowest.", "r²SCAN can give a metal moments that are too large, or that the real one lacks, and can choose the wrong order."], "caution": "The crystal's structure or ground state is in some doubt; see the notes after the results.", "values": {"mean_charges_e": {"Ce": 1.5, "Mg": 1.6, "P": -2.35}, "mean_basin_volumes_Å3": {"Ce": 22.6, "Mg": 6.4, "P": 37.0}}, "structure": {"cell": {"a": 4.239, "c": 7.03}, "sites": [["Ce", "1a", 0, 0, 0], ["Mg", "2d", "1/3", "2/3", 0.3651], ["P", "2d", "1/3", "2/3", 0.7412]], "relaxed_in": "r²SCAN", "starting_structure": "a calculated one from the Alexandria database"}, "ground_state": {"method": "r²SCAN", "program": "our DFT code", "energy_above_hull_meV_per_atom": 4, "magnetic_order": "antiferromagnetic", "kind_of_order_is_decided_in_this_method": false}, "notes_on_the_results": {"notes": ["The remaining notes are on the crystal's structure and ground state.", "The magnetic order is undecided, since the states that were compared may fill their orbitals differently."]}, "run_times": {"this_property": ["Our DFT code, r²SCAN single point with Bader charges (10 atoms, 400 k-points, spin-polarised): 98 s on 16 vCPUs (Intel Xeon)."]}}